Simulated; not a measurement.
{"formula": "FeSi2", "space_group": "Cmce", "property": "relaxed structure and ground state", "method": {"name": "optB86b-vdW", "program": "VASP 6.6.1", "in_general": "The crystal is relaxed with density functional theory in VASP, a plane-wave PAW code, using optB86b-vdW, a nonlocal van der Waals functional, with spin. DFT starts from a learned potential's guess (PET-MAD or PET-OMat) where that lies near the starting structure, and from the starting structure too where the guess goes far. A few collinear magnetic orders are tried wherever a moment survives, and the relaxation keeps the starting symmetry unless such an order lowers it. All this is at 0 K, for perfectly ordered crystals, without zero-point energy, spin–orbit coupling or a Hubbard U. VASP gives the energies, forces and stresses, and our own optimiser moves the atoms and the cell, with the stress corrected for the finite cutoff."}, "structure": {"cell": {"a": 9.857, "b": 7.747, "c": 7.796}, "sites": [["Fe", "8d", 0.2165, 0, 0], ["Fe", "8f", 0, 0.1927, 0.1875], ["Si", "16g", 0.1265, 0.0444, 0.7272], ["Si", "16g", 0.1281, 0.2264, 0.4504]], "relaxed_in": "optB86b-vdW", "starting_structure": "a measured one from the Crystallography Open Database", "before_relaxation": {"space_group": "Cmce", "cell": {"a": 9.863, "b": 7.791, "c": 7.833}, "sites": [["Fe", "8d", 0.2146, 0, 0], ["Fe", "8f", 0, 0.1914, 0.1851], ["Si", "16g", 0.1273, 0.045, 0.7261], ["Si", "16g", 0.1282, 0.2254, 0.4488]]}}, "values": {"volume_Å3_per_atom": 12.4, "density_g_per_cm3": 5.0, "band_gap_eV": 0.69, "least_direct_gap_eV": 0.74, "magnetic_order": "none"}, "measured": ["Measured at an unlisted temperature: a = 9.863 Å, b = 7.791 Å and c = 7.833 Å (Dusausoy et al., Acta Crystallographica B 27, 1209, 1971; COD 2106045). The relaxed volume is 1.1% smaller. In the measured cell, the relaxed fractional coordinates put every atom within 0.03 Å of its measured place."], "notes_on_the_results": {"notes": ["Relaxed FeSi₂: space group Cmce, 24 atoms in the primitive cell, 12.40 Å³ per atom, 5.00 g/cm³", "Neighbours: Fe1 has 8 Si at 2.32 to 2.38 Å and 2 Fe at 2.99 Å. Fe2 has 8 Si (4 at 2.32, 2 at 2.41 and 2 at 2.42 Å) and 2 Fe at 2.99 Å. Si1 has 4 Fe at 2.32 to 2.41 Å and 5 Si at 2.46 to 2.58 Å. Si2 has 4 Fe (2 at 2.32, 1 at 2.36 and 1 at 2.42 Å) and 5 Si at 2.49 to 2.58 Å.", "Elemental Fe couldn't be calculated in optB86b-vdW, so there is no formation energy.", "Magnetism: no moments survive from a start with parallel spins.", "Band gap (optB86b-vdW): 0.69 eV, indirect, from the zone-boundary point k = (1, 0, 0) to a point near k = (0.05, 0, 0.29). The least direct gap is 0.74 eV, at the zone-boundary point k = (1, 0, 0). Here k is in the reciprocal axes of the conventional cell."]}, "run_times": {"this_calculation": ["VASP, optB86b-vdW single point, 3 runs (24 atoms): from 78 s (16 k-points, spin-polarised, light settings) to 2.1 min (64 k-points) on 32 vCPUs, summing to 5.4 min.", "The learned potential PET-OMat, finite-difference Hessian to precondition DFT's relaxation (24 atoms): 10 s on 4 vCPUs (AMD EPYC).", "VASP, optB86b-vdW relaxation (24 atoms, 36 k-points, 4 steps): 4.6 min on 32 vCPUs (AMD EPYC).", "VASP, optB86b-vdW single point with band energies (24 atoms, 60 k-points, bands at 114 k-points): 6.9 min on 32 vCPUs (Intel Xeon).", "Together these used 9.0 vCPU-hours."]}}